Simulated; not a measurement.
{"formula": "Rb3NaIrO4", "space_group": "C2/c", "property": "Mössbauer parameters", "of": {"nucleus": "193Ir"}, "method": {"name": "r²SCAN", "program": "dft", "known_error": "These runs use the DFT code's usual PAW data, as the ground state did."}, "notes": ["The hyperfine field rests on the calculated magnetic order, leaves out its orbital and dipolar parts, which can be as large, and isn't given as a value. It has hardly been tested at this nucleus, and may be several times off.", "Spin–orbit coupling is left out, which can move the gradients at and beside Ir. In our tests it moved some heavy elements' by next to nothing, and Bi's in Bi₂Se₃ by over half.", "The gradients are those of the magnetic state, whose order, uneven filling of the orbitals or slight distortion can give a site a gradient or an asymmetry that the structure's symmetry forbids.", "The gradient at Ir depends on how its open d shell is filled, which spin–orbit coupling, left out here, can change. In our tests on four salts of Fe with nearly degenerate d orbitals, the splittings were mostly 1.6 to 3 times too large.", "The remaining notes are on the crystal's structure and ground state.", "With spin–orbit coupling a gap in r²SCAN is usually too narrow, so it needn't be nearer the real one than the gap without.", "The magnetic orders were compared without spin–orbit coupling, which is strong on Ir, and can change which is lowest.", "r²SCAN can choose the wrong magnetic order, or give one to a crystal that really has none."], "caution": "The crystal's structure or ground state is in some doubt; see the notes after the results.", "values": {"sites": {"Ir": {"isomer_shift_mm_per_s": 1.83, "quadrupole_splitting_mm_per_s": 8.39, "Vzz_1e21_V_per_m2": 54.4, "asymmetry": 0.03, "Vzz_axis": "at 90° to its shortest bond (to O)", "contact_hyperfine_field_T": null}}}, "structure": {"cell": {"a": 10.352, "b": 10.65, "c": 6.807, "beta": 94.34}, "sites": [["Rb", "4e", 0, 0.0991, 0.25], ["Rb", "8f", 0.1599, 0.4302, 0.407], ["Na", "4e", 0, 0.7789, 0.25], ["Ir", "4c", 0.25, 0.25, 0], ["O", "8f", 0.0844, 0.3271, 0.0198], ["O", "8f", 0.1647, 0.103, 0.8929]], "relaxed_in": "r²SCAN", "starting_structure": "a guess, made by putting other elements into another crystal's structure, and relaxing or resizing it with learned potentials"}, "ground_state": {"method": "r²SCAN", "program": "dft", "energy_above_hull_meV_per_atom": 2, "magnetic_order": "antiferromagnetic"}, "notes_on_the_results": {"notes": ["The parameters are for atoms at rest. Velocities are for the γ ray of 73 keV. The splitting has the sign of eQVzz, for the ground level's tabulated quadrupole moment Q of +751 mb (Stone, IAEA, INDC(NDS)-0833, 2021).", "At Ir the calculation gives a contact hyperfine field of size 78.4 T.", "By Löwdin's projections in the DFT code, Ir's d orbitals hold 7.01 electrons, and dxy + dx²−y² − (dxz + dyz)/2 − dz² is −0.76, with z along the axis of Vzz. These counts move charge from anions to cations, so they compare only between sites with like neighbours, and to about 0.03 electron. A positive imbalance makes Vzz more positive, but uneven p orbitals, which aren't counted, often outweigh it.", "The isomer shift is against Ir metal, from the density at the nucleus by a straight line that is fitted to the measured shifts of 7 sites. So few sites make the known error itself unsure, and five of them are complex ions, which we calculated in salts of our own choice.", "The remaining notes are on the crystal's structure and ground state.", "Without a U, the gap in r²SCAN of a compound with moments on an open d shell can be several times too narrow."]}, "run_times": {"this_property": ["r²SCAN single point with electric field gradients (18 atoms, 120 k-points, spin-polarised): 1.7 min on 4 vCPUs (Intel Xeon).", "r²SCAN single point (18 atoms, 120 k-points, spin-polarised): 90 s on 16 vCPUs (Intel Xeon).", "Together these used 31 vCPU-minutes."]}}